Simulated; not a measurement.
{"conductor": "Al (fcc)", "boundary": "Σ3 (112)[1-10] symmetric tilt boundary", "disorientation_deg": 60.0, "guest": "Si", "series": ["The resistance that guests add to the Σ3 (112)[1-10] symmetric tilt boundary of Al (fcc)", "The resistance that Si adds to conductors' grain boundaries"], "method": "Landauer transmission at zero bias between two semi-infinite perfect crystals, from plane-wave PAW DFT in our DFT code, in r²SCAN, PBEsol and LAK (the meta-GGA of Lebeda, Aschebrock and Kümmel), all on one structure. The junction's potential comes from a slab of 60 atoms, with about 15 Å or more of each crystal, k-points that span 38 Å or more, a Gaussian smearing of 0.1 eV and no search for lower electronic states. Each crystal's potential comes from a bulk run of its own. The plane waves fade out smoothly around 300 eV in r²SCAN, 300 eV in PBEsol and 570 eV in LAK. The conductance per area, G, is averaged over the electrons' energies at 300 K, with the atoms at rest, and is summed over 2,288 inequivalent k-points in r²SCAN, which the program refined. With G₁ and G₂ the perfect crystals' ballistic conductances, the specific resistance is 1/G − (1/G₁ + 1/G₂)/2, a formula that takes the arriving electrons' directions to be randomised. 1 fΩ m² is 10⁻¹⁵ Ω m². Those sizes and methods are of the cell with 5.12 guests per nm². The clean boundary has the same cutoffs, in its own repeat.", "structure_found_by": "The clean boundary is flat, ordered and at 0 K. 2,424 trials on interatomic potentials, ranked by the learned potential PET-MAD, proposed its forms. r²SCAN relaxed the best in a periodic bicrystal, whose boundaries are about 13 Å apart, and this is the lowest that ended soundly, or the simplest that ties with it. It was then set between two perfect crystals at r²SCAN's lattice, which were held at the offset of that bicrystal's grains, and r²SCAN relaxed the 20 Å between them again, in a slab with about 7 Å or more of each. At 1.28 guests per nm², a learned potential proposed the guest's sites, r²SCAN relaxed 7 of them, and the lowest sound one was taken. Each denser cell starts from that site in a smaller repeat, with no new search, so it needn't be the lowest form at its coverage, and whether it would form wasn't calculated. Every cell was relaxed as a bicrystal with guests at one of its two boundaries, whose grains could part and slide, and then between perfect crystals as the clean one was. The guests are an ordered array, and not a random one. The dilute guest had no moment over 0.1 μB, so no cell has spin.", "tests": "On 15 ordered grain boundaries in 11 conductors, 25 Å of each crystal in the slab changed the resistance by at most 0.5%. Relaxing a region about 10 Å thicker around each of those boundaries changed its resistance by at most 2%. As a second code, SIESTA with TBtrans repeated 200 of our smaller ordered boundaries in PBEsol, on the same structures and by the same formula. Of those, 95 had a guest, and 183 were drawn at random. It gave no result on 2 more. Our DFT code's whole resistance differed from SIESTA's by a median 1.3%, and by at most 20%. In seven null tests, in which the guest was the host's own atom in a shaken supercell, the resistance came within 1.5% of the clean boundary's, and our margin for a real change is twice that. Without the refined run, what the guests add in the main method moved by a median 0.2% of the clean boundary's resistance, and by at most 3%, in 51 cells of 19 cases. A null test at copper's coherent twin was then 3.6% off, so without that run the margin is 7% at a boundary that reflects under a tenth.", "lab_check": "We found no usable measurement of what a known amount of an impurity adds to a boundary's resistance. On elemental metals' clean boundaries this method missed its lab check, as in earlier studies, since real polycrystals resisted up to several times as much.", "the_dilute_site": {"about": "In r²SCAN, PBEsol and RPBE, on r²SCAN's structures, scaled to each method's lattice, at a fixed length and at 0 K. A negative energy favours the boundary over the guest's lowest site in the bulk. In 20 tests, twice the area moved such an energy by about 0.04 eV on average (3 to 6% of the mean size), and by 0.2 eV at most. The lab check above isn't of these energies.", "sort": "in place of Al", "distance_from_the_boundary's_plane_A": 1.69, "segregation_energy_eV": {"r²SCAN": -0.22, "PBEsol": -0.18, "RPBE": -0.17}}, "by_coverage": [{"guests_per_nm2": 1.28, "guests'_spacing_along_their_rows_and_between_those_A": [8.9, 8.7], "doubts": ["Some of these results are doubtful; see the notes after them."], "results": {"r²SCAN": {"specific_resistance_fOhm_m2": 0.315, "conductance_per_fOhm_m2": 0.9793, "perfect_crystal's_ballistic_conductance_per_fOhm_m2": 1.42, "percent_of_channels_reflected": 30.9, "program's_estimate_of_the_k_sum's_error_in_the_conductance_percent": 0.7}, "PBEsol": {"specific_resistance_fOhm_m2": 0.275, "conductance_per_fOhm_m2": 1.059, "perfect_crystal's_ballistic_conductance_per_fOhm_m2": 1.49, "percent_of_channels_reflected": 29.1, "program's_estimate_of_the_k_sum's_error_in_the_conductance_percent": 0.7}, "LAK": {"specific_resistance_fOhm_m2": 0.327, "conductance_per_fOhm_m2": 0.9551, "perfect_crystal's_ballistic_conductance_per_fOhm_m2": 1.39, "percent_of_channels_reflected": 31.2, "program's_estimate_of_the_k_sum's_error_in_the_conductance_percent": 0.8}}, "clean_boundary's_specific_resistance_fOhm_m2": {"r²SCAN": 0.339, "PBEsol": 0.296, "LAK": 0.351}, "added_resistance_fOhm_m2": {"r²SCAN": -0.023, "PBEsol": -0.021, "LAK": -0.024}, "added_as_percent_of_the_clean": {"r²SCAN": -7, "PBEsol": -7, "LAK": -7}, "agreement": "All 3 methods with a value have it lower the resistance, by 7%.", "in_r²SCAN": {"guest's_neighbours_within_1.25_times_its_shortest_bonds_A": {"Al": [2.64, 2.64, 2.71, 2.71, 2.72, 2.74, 2.74, 2.78, 2.78, 2.83, 2.83]}, "widening_over_the_clean_boundary_A": -0.23, "grains'_slide_from_the_start_A": 0.25, "largest_change_in_a_distance_under_3.5_A_from_the_start_A": 1.17, "guest's_Bader_charge_e": "left out, as the program doubted its basins"}, "notes_on_the_results": {"doubts": ["From its start at the searched site the grains slid by 0.2 Å, and neighbours' distances changed by up to 1.2 Å. So the boundary has changed its form, and the added resistance includes that.", "In r²SCAN and PBEsol and LAK this cell or the clean one lacks the second, refined self-consistent run, so their difference is less sure."]}}, {"guests_per_nm2": 2.56, "guests'_spacing_along_their_rows_and_between_those_A": [5.6, 6.9], "doubts": ["Some of these results are doubtful; see the notes after them."], "results": {"r²SCAN": {"specific_resistance_fOhm_m2": 0.323, "conductance_per_fOhm_m2": 0.9711, "perfect_crystal's_ballistic_conductance_per_fOhm_m2": 1.41, "percent_of_channels_reflected": 31.4, "program's_estimate_of_the_k_sum's_error_in_the_conductance_percent": 0.6}, "PBEsol": {"specific_resistance_fOhm_m2": 0.281, "conductance_per_fOhm_m2": 1.053, "perfect_crystal's_ballistic_conductance_per_fOhm_m2": 1.49, "percent_of_channels_reflected": 29.6, "program's_estimate_of_the_k_sum's_error_in_the_conductance_percent": 0.6}, "LAK": {"specific_resistance_fOhm_m2": 0.336, "conductance_per_fOhm_m2": 0.9456, "perfect_crystal's_ballistic_conductance_per_fOhm_m2": 1.39, "percent_of_channels_reflected": 31.8, "program's_estimate_of_the_k_sum's_error_in_the_conductance_percent": 0.7}}, "clean_boundary's_specific_resistance_fOhm_m2": {"r²SCAN": 0.339, "PBEsol": 0.296, "LAK": 0.351}, "added_resistance_fOhm_m2": {"r²SCAN": -0.016, "PBEsol": -0.015, "LAK": -0.014}, "added_as_percent_of_the_clean": {"r²SCAN": -5, "PBEsol": -5, "LAK": -4}, "agreement": "All 3 methods with a value have it lower the resistance, by 4% to 5%.", "in_r²SCAN": {"guest's_neighbours_within_1.25_times_its_shortest_bonds_A": {"Al": [2.64, 2.64, 2.7, 2.7, 2.72, 2.75, 2.75, 2.76, 2.76, 2.82, 2.82]}, "widening_over_the_clean_boundary_A": -0.25, "grains'_slide_from_the_start_A": 0.25, "largest_change_in_a_distance_under_3.5_A_from_the_start_A": 1.13, "guest's_Bader_charge_e": "left out, as the program doubted its basins"}, "notes_on_the_results": {"doubts": ["From its start at the searched site the grains slid by 0.2 Å, and neighbours' distances changed by up to 1.1 Å. So the boundary has changed its form, and the added resistance includes that.", "In r²SCAN and PBEsol and LAK this cell or the clean one lacks the second, refined self-consistent run, so their difference is less sure."]}}, {"guests_per_nm2": 5.12, "guests'_spacing_along_their_rows_and_between_those_A": [2.8, 6.9], "doubts": ["Some of these results are doubtful; see the notes after them."], "results": {"r²SCAN": {"specific_resistance_fOhm_m2": 0.335, "conductance_per_fOhm_m2": 0.9609, "perfect_crystal's_ballistic_conductance_per_fOhm_m2": 1.42, "percent_of_channels_reflected": 32.2, "program's_estimate_of_the_k_sum's_error_in_the_conductance_percent": 0.6}, "PBEsol": {"specific_resistance_fOhm_m2": 0.291, "conductance_per_fOhm_m2": 1.041, "perfect_crystal's_ballistic_conductance_per_fOhm_m2": 1.5, "percent_of_channels_reflected": 30.3, "program's_estimate_of_the_k_sum's_error_in_the_conductance_percent": 0.4}, "LAK": {"specific_resistance_fOhm_m2": 0.35, "conductance_per_fOhm_m2": 0.9338, "perfect_crystal's_ballistic_conductance_per_fOhm_m2": 1.39, "percent_of_channels_reflected": 32.7, "program's_estimate_of_the_k_sum's_error_in_the_conductance_percent": 0.5}}, "clean_boundary's_specific_resistance_fOhm_m2": {"r²SCAN": 0.339, "PBEsol": 0.296, "LAK": 0.351}, "added_resistance_fOhm_m2": {"r²SCAN": -0.004, "PBEsol": -0.005, "LAK": -0.001}, "added_as_percent_of_the_clean": {"r²SCAN": -1, "PBEsol": -2, "LAK": 0}, "agreement": "The change is within our margin of 3% in every method.", "in_r²SCAN": {"guest's_neighbours_within_1.25_times_its_shortest_bonds_A": {"Al": [2.61, 2.61, 2.65, 2.65, 2.7, 2.72, 2.72, 2.74, 2.74], "Si": [2.82, 2.82]}, "widening_over_the_clean_boundary_A": -0.49, "grains'_slide_from_the_start_A": 0.21, "largest_change_in_a_distance_under_3.5_A_from_the_start_A": 1.17, "guest's_Bader_charge_e": "left out, as the program doubted its basins"}, "notes_on_the_results": {"doubts": ["From its start at the searched site the grains slid by 0.2 Å, and neighbours' distances changed by up to 1.2 Å. So the boundary has changed its form, and the added resistance includes that.", "In r²SCAN and PBEsol and LAK this cell or the clean one lacks the second, refined self-consistent run, so their difference is less sure."]}}], "the_boundary": {"about": "In r²SCAN, for the clean boundary in the periodic bicrystal. A bond joins atoms within 3.41 Å. An atom is disturbed if its neighbours lie, as a root mean square, over a tenth of the shortest bond from their places in either grain.", "lattice_constants_A": [3.995, 3.995, 3.995], "energy_J_m2": 0.508, "excess_volume_A3_per_A2": 0.34, "repeat's_area_A2": 19.5, "the_boundary's_plane_is": "no mirror or glide plane", "disturbed_atoms_per_nm2": 30.7, "net_bonds_missing_per_nm2": 15.4, "shortest_distances_A": {"bicrystal": {"Al–Al": 2.7}, "bulk": {"Al–Al": 2.82}}}, "structure_at_5.12_guests_per_nm2": {"guest's_place_among_the_atoms_between_counted_from_0": 13, "repeat_in_the_plane_A": [[2.8246, 0.0, 0.0], [0.0, 6.9189, 0.0]], "lower_crystal": {"fills_the_heights_below_A": 3.566, "vectors_A": [[-2.8246, 0.0, 0.0], [0.0, -6.9189, 0.0], [1.4123, -2.3063, 0.8154]], "atoms_A": [["Al", 0.689, 3.176, 6.42]]}, "atoms_between_A": [["Al", 2.101, 3.188, 3.973], ["Al", 0.689, 0.888, 4.787], ["Al", 2.101, 5.513, 5.597], ["Al", 0.689, 3.205, 6.411], ["Al", 2.101, 0.906, 7.248], ["Al", 0.688, 5.525, 8.027], ["Al", 2.101, 3.217, 8.852], ["Al", 0.688, 0.914, 9.743], ["Al", 2.1, 5.549, 10.467], ["Al", 0.688, 3.228, 11.272], ["Al", 2.1, 0.956, 12.325], ["Al", 0.687, 5.513, 12.851], ["Al", 0.687, 2.813, 13.94], ["Si", 2.099, 4.904, 14.961], ["Al", 0.687, 0.314, 15.294], ["Al", 2.099, 2.574, 16.328], ["Al", 0.687, 4.922, 17.202], ["Al", 2.099, 0.307, 17.888], ["Al", 0.686, 2.615, 18.766], ["Al", 2.099, 4.927, 19.611], ["Al", 0.686, 0.326, 20.382], ["Al", 2.098, 2.63, 21.22], ["Al", 0.686, 4.938, 22.053], ["Al", 2.098, 0.328, 22.845]], "upper_crystal": {"fills_the_heights_above_A": 23.258, "vectors_A": [[2.8246, 0.0, 0.0], [0.0, 6.9189, 0.0], [-1.4123, 2.3063, 0.8154]], "atoms_A": [["Al", 2.098, 4.932, 19.589]]}}, "run_times": ["r²SCAN relaxation between two leads, in our DFT code, 2 runs (42 atoms): 13 to 24 s each on 16 vCPUs (AMD EPYC, AMD EPYC 9755).", "r²SCAN relaxation of a bicrystal and its third vector, in our DFT code, 2 runs (128 atoms): 8 to 13 s each on one H100.", "r²SCAN relaxation between two leads, in our DFT code, 2 runs (84 to 168 atoms): 28 to 120 s each on 32 vCPUs (AMD EPYC 9755, Intel Xeon).", "r²SCAN transmission in our DFT code, 2 runs (120 to 240 atoms): 69 to 214 s each on one H100.", "PBEsol transmission in our DFT code, 2 runs (120 to 240 atoms): 64 to 154 s each on one H100.", "LAK transmission in our DFT code, 2 runs (120 to 240 atoms): 112 to 309 s each on one H100.", "r²SCAN transmission in our DFT code, 2 runs (60 atoms): 846 to 1,826 s each on 16 vCPUs (Intel Xeon).", "PBEsol transmission in our DFT code, 2 runs (60 atoms): 332 to 1,315 s each on 16 vCPUs (AMD EPYC, Intel Xeon).", "LAK transmission in our DFT code, 2 runs (60 atoms): 1,064 to 1,747 s each on 16 vCPUs (AMD EPYC 9755, Intel Xeon).", "r²SCAN relaxation of a bicrystal and its third vector, in our DFT code, 4 runs (32 to 64 atoms): 34 to 81 s each on 16 vCPUs (Intel Xeon)."]}